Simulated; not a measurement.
{"title": "On HfF₄(100), Si(CH₃)₄ hands one CH₃ to one Hf atom, and leaves with one of the surface's halogen atoms", "sort": "barrier of a ligand exchange", "process": "A model of a step in thermal atomic layer etching. Materials and reagents are varied systematically, so this pair needn't be a known or workable etch.", "equation": "F* + Si(CH₃)₄ → CH₃* + SiF(CH₃)₃", "notation": "A star marks what is bound to the surface. Each gas is the one written molecule, though some would condense or form dimers, as those of Al and Ga do strongly.", "surface": "HfF₄(100). The reacting atom is one of the top Hf atoms, chosen for its low coordination. It starts with 6 F as neighbours, of which 1 F is terminal. Only paths that hand the ligand to that atom were searched.", "series": [{"series": "On fluorides and fluorinated surfaces, Si(CH₃)₄ hands one CH₃ to a metal atom, and leaves with one of the surface's halogen atoms", "what_changes": "the surface", "here": "HfF₄(100)"}, {"series": "On surfaces of HfF₄, Si(CH₃)₄ hands one CH₃ to a metal atom, and leaves with one of the surface's halogen atoms", "what_changes": "the face or the site", "here": "HfF₄(100)"}, {"series": "On HfF₄(100), a reagent hands one CH₃ to one Hf atom, and leaves with one of the surface's halogen atoms", "what_changes": "the reagent", "here": "Si(CH₃)₄"}, {"series": "On HfF₄(100), Si(CH₃)₃L hands one L to one Hf atom, and leaves with one of the surface's halogen atoms", "what_changes": "the ligand L", "here": "CH₃"}, {"series": "On HfF₄(100), SiL₄ hands one L to one Hf atom, and leaves with one of the surface's halogen atoms", "what_changes": "the ligand L", "here": "CH₃"}], "method": {"slab": "The slab was cut from the crystal, at r²SCAN+rVV10's lattice, as a stoichiometric and nonpolar one whose ending the learned potential PET-MAD chose. Both its sides were relaxed in r²SCAN+rVV10 before its lowest atoms were held. For this record DFT relaxed all but the 54 held atoms of the slab's 160 (Hf₃₂F₁₂₈), in a periodic cell of 12.51 by 12.51 Å at 104° (1.52 nm²) that is 32.5 Å high.", "dft": "Plane-wave PAW DFT, with a cutoff of 570 eV (around which the plane waves fade out), the Γ point alone, Gaussian smearing of 0.02 eV and a dipole correction. Each gas is one molecule in a box, at the same cutoff. Structures were converged on r²SCAN+rVV10's own forces, to 0.03 eV/Å unless a doubt says otherwise, by our optimiser, in which a learned potential only chooses the next point. Each energy is then a single point with a search for lower electronic states, magnetic ones included. The values in HSE06-D3(BJ), rev-vdW-DF2, RPBE and ωB97M-V are such single points on r²SCAN+rVV10's structures, and not those methods' own minima or saddles. RPBE has no dispersion term, so can put a state that dispersion binds, as it does a large adsorbed molecule, far too high.", "search": "Paths were searched with the potential PET-MAD (PET-MAD-S 1.6, learned from r²SCAN without spin), with D3(BJ) added. From 60 choices of reacting atoms it relaxed 263 poses with the bonds half made, tried to climb from 39 of them to saddles, and drove the bonds from 20 other starts, and found 53 paths, repeats included. The choices were of these sorts: Si goes to a terminal F of the same Hf atom; Si goes to a terminal F that isn't bonded to that Hf atom; Si goes to a bridging F of the same Hf atom; Si goes to a bridging F that isn't bonded to that Hf atom. 4 of the lowest paths were then tried in DFT. The record gives one that runs downhill from the gas if there is one, and otherwise the lowest, preferring those without side reactions. Each saddle has a negative curvature in DFT, and was followed down on both sides. A lower path, or another reaction altogether, may exist. Any barrier between the gas and the path's start wasn't searched for in DFT. Where a path's products lie above its saddle, it was ranked mostly by their energy in the potential. The potential also searched for deeper bound states, from about 30 starts in which the ligand had already passed. In r²SCAN+rVV10, none had a rise to the products over 0.1 eV above the path's largest.", "zero_point_terms": "They are harmonic, from the vibrations of 15 atoms at and around the reacting bonds, with all the others held. None is given for a value whose free molecule isn't wholly among those atoms.", "warnings": "The optimiser's points go through the program's interface for dynamics, which can warn of a trajectory's energy whenever the search jumps to an unrelated structure. A real change of electronic state at a given structure shows against its single point, and is then listed as a doubt."}, "known_errors": ["This sort missed our check against the temperatures at which chlorosilanes begin to exchange Cl for F on fluoride powders, which tests only an order. Over 14 cases, the path's highest point over the free reagent in r²SCAN+rVV10 put 16 of 22 like pairs (73%) in the measured order, where the mark was 75% and chance gives 50%. No other reagent or sort of surface was tested. Si(CH₃)₄, which doesn't react, lay above SiCl₄ on 5 of the 5 fluorides that have both values, where the mark was 5 of 6. No single step's measured barrier was found.", "A search with twice the effort and another seed led DFT to a highest saddle or a product over 0.1 eV lower in 8 of 28 repeated cases (by up to 1.19 eV), and to another sort of outcome in 3. On bare oxides alone, it found a lower one in 4 of 7. A finer k-mesh changed 14 cases' energies by 0.003 eV on average (0.4% of their mean size), and by at most 0.01.", "Molecules and crystals passed our check of the changes between like cases, against measured or tabulated enthalpies, which include the vibrations that these energies lack. r²SCAN+rVV10's mean errors, with their shares of the enthalpies' mean size, were 0.17 eV (5%) for 19 sublimations of halides, 0.10 eV (9%) for 13 gaseous dimers and adducts, 0.31 eV (33%) for 9 gas reactions that each exchange two to four F for Cl (half of it from InF₃ alone) and 0.33 eV (35%) for 4 reactions that form gaseous acetylacetonates. In the first two groups its values mostly lie above the enthalpies. On r²SCAN+rVV10's structures the four shares were 4, 8, 50 and 52% in HSE06-D3(BJ); 11, 10, 39 and 46% in rev-vdW-DF2; 43, 42, 41 and 53% in RPBE; 4, 5, 35 and 24% in ωB97M-V.", "Energies are electronic ones, extrapolated to no smearing, with no zero-point, thermal or entropy terms and no spin–orbit coupling. They hold for this slab and coverage, and the slab's size wasn't varied for this case."], "reacting_bonds": {"site_and_mechanism": "Si goes to a terminal F of the same Hf atom", "bonds_to_form": ["C174–Hf30", "Si161–F148"], "bonds_to_break": ["Si161–C174"], "bonds_free_to_break_or_stay": ["F148–Hf30"]}, "outcome": "One saddle was found on the path.", "values": [{"quantity": "barrier", "definition": "The energy of the saddle less that of the adsorbed complex. The path itself starts 0.12 eV above the latter, and no barrier between those two was calculated.", "eV": {"r²SCAN+rVV10": 1.42, "HSE06-D3(BJ)": 1.48, "rev-vdW-DF2": 1.39, "RPBE": 1.62, "ωB97M-V": 1.37}, "agreement": "The slab's 4 methods with dispersion span 0.11 eV, or 8% of r²SCAN+rVV10's value.", "zero_point_term_to_add_eV": {"r²SCAN+rVV10": -0.01}}, {"quantity": "saddle's energy from the gas", "definition": "The energy of the saddle less that of the reactants apart. It's negative where the saddle lies below the gas's level.", "eV": {"r²SCAN+rVV10": 0.83, "HSE06-D3(BJ)": 0.91, "rev-vdW-DF2": 1.0, "RPBE": 2.08, "ωB97M-V": 0.79}, "agreement": "The slab's 4 methods with dispersion agree on the sign, and span 0.21 eV, or 25% of r²SCAN+rVV10's value. RPBE, without dispersion, has the same sign as r²SCAN+rVV10."}, {"quantity": "reverse barrier", "definition": "The energy of the saddle less that of the path's end.", "eV": {"r²SCAN+rVV10": 1.19, "HSE06-D3(BJ)": 1.22, "rev-vdW-DF2": 1.06, "RPBE": 1.0, "ωB97M-V": 1.21}, "agreement": "The slab's 4 methods with dispersion span 0.16 eV, or 13% of r²SCAN+rVV10's value.", "zero_point_term_to_add_eV": {"r²SCAN+rVV10": 0.01}}, {"quantity": "largest rise", "definition": "Each method's own largest rise from one state to a later one, between the reactants and the products, among the states that it calculated. In r²SCAN+rVV10 it's from the adsorbed complex to the saddle.", "eV": {"r²SCAN+rVV10": 1.42, "HSE06-D3(BJ)": 1.48, "rev-vdW-DF2": 1.39, "RPBE": 2.08, "ωB97M-V": 1.37}, "agreement": "The slab's 4 methods with dispersion span 0.11 eV, or 8% of r²SCAN+rVV10's value.", "zero_point_term_to_add_eV": {"r²SCAN+rVV10": -0.01}}, {"quantity": "adsorption energy", "definition": "The energy of the adsorbed complex less that of the reactants apart. It's negative where the gas binds, before it reacts. Only places near the reacting sites were searched.", "eV": {"r²SCAN+rVV10": -0.59, "HSE06-D3(BJ)": -0.57, "rev-vdW-DF2": -0.39, "RPBE": 0.46, "ωB97M-V": -0.58}, "agreement": "The slab's 4 methods with dispersion agree on the sign, and span 0.20 eV, or 34% of r²SCAN+rVV10's value. RPBE, without dispersion, has the opposite sign to r²SCAN+rVV10."}, {"quantity": "reaction energy", "definition": "The energy of the products apart less that of the reactants apart. It's negative where the step releases energy. The surface after was relaxed from this path's end, and may not be in its lowest form.", "eV": {"r²SCAN+rVV10": 0.65, "HSE06-D3(BJ)": 0.63, "rev-vdW-DF2": 0.71, "RPBE": 0.8, "ωB97M-V": 0.61}, "agreement": "The slab's 4 methods with dispersion agree on the sign, and span 0.10 eV, or 15% of r²SCAN+rVV10's value. RPBE, without dispersion, has the same sign as r²SCAN+rVV10."}, {"quantity": "reaction energy before anything leaves", "definition": "The energy of the path's end less that of the reactants apart.", "eV": {"r²SCAN+rVV10": -0.37, "HSE06-D3(BJ)": -0.31, "rev-vdW-DF2": -0.06, "RPBE": 1.09, "ωB97M-V": -0.42}, "agreement": "The slab's 4 methods with dispersion agree on the sign, and span 0.36 eV, or 97% of r²SCAN+rVV10's value. RPBE, without dispersion, has the opposite sign to r²SCAN+rVV10."}, {"quantity": "desorption energy of what leaves", "definition": "The energy of the products apart less that of the path's end. It includes the surface's relaxation afterwards, and no barrier to it was searched for.", "eV": {"r²SCAN+rVV10": 1.02, "HSE06-D3(BJ)": 0.94, "rev-vdW-DF2": 0.77, "RPBE": -0.28, "ωB97M-V": 1.04}, "agreement": "The slab's 4 methods with dispersion agree on the sign, and span 0.27 eV, or 26% of r²SCAN+rVV10's value. RPBE, without dispersion, has the opposite sign to r²SCAN+rVV10."}], "rate_constants": {"about": "log₁₀ of rates in s⁻¹ over one saddle at one site, by harmonic transition-state theory. Each takes its method's energies, and r²SCAN+rVV10's quantum vibrations of the atoms that the zero-point terms cover, with those under 50 cm⁻¹ raised to that. The spread is that of the methods with dispersion. It isn't the whole error, since tunnelling, other paths, anharmonic motion and the other atoms' entropy are left out. None is given where a barrier is too low for the theory, or from a molecule that the method binds by under 3kT. They haven't been checked against measurements, and aren't rates of growth or etching.", "tables": [{"of": "From the adsorbed complex over the saddle. The molecule can desorb instead, so this doesn't rank gases by how readily they react.", "rates": [{"celsius": 150, "log10_per_second": {"r²SCAN+rVV10": -5.0, "HSE06-D3(BJ)": -5.7, "rev-vdW-DF2": -4.7, "RPBE": null, "ωB97M-V": -4.4}, "spread_in_decades": 1.3}, {"celsius": 250, "log10_per_second": {"r²SCAN+rVV10": -1.8, "HSE06-D3(BJ)": -2.4, "rev-vdW-DF2": -1.6, "RPBE": null, "ωB97M-V": -1.3}, "spread_in_decades": 1.1}, {"celsius": 350, "log10_per_second": {"r²SCAN+rVV10": 0.4, "HSE06-D3(BJ)": -0.1, "rev-vdW-DF2": 0.6, "RPBE": null, "ωB97M-V": 0.8}, "spread_in_decades": 0.9}]}, {"of": "Backwards from the path's end over the saddle. The molecule can desorb instead, so this doesn't rank gases by how readily they react.", "rates": [{"celsius": 150, "log10_per_second": {"r²SCAN+rVV10": -2.1, "HSE06-D3(BJ)": -2.4, "rev-vdW-DF2": -0.5, "RPBE": null, "ωB97M-V": -2.3}, "spread_in_decades": 1.9}, {"celsius": 250, "log10_per_second": {"r²SCAN+rVV10": 0.6, "HSE06-D3(BJ)": 0.4, "rev-vdW-DF2": 1.9, "RPBE": null, "ωB97M-V": 0.5}, "spread_in_decades": 1.5}, {"celsius": 350, "log10_per_second": {"r²SCAN+rVV10": 2.5, "HSE06-D3(BJ)": 2.3, "rev-vdW-DF2": 3.5, "RPBE": null, "ωB97M-V": 2.4}, "spread_in_decades": 1.2}]}]}, "states": {"about": "All of these are r²SCAN+rVV10's, unless a key names another method. An atom's number is its place in the cell, and a bonded neighbour is any atom within about 1.3 times the sum of the covalent radii, which at a saddle can be a mere contact. Energies count from the surface before the step, with any arriving gas far away. An imaginary wavenumber is from DFT's curvature along a direction that the optimiser's model gave, so its size is a lower limit. Stiff vibrations are the harmonic ones above 1300 cm⁻¹, of the atoms around the reacting bonds alone. A slab's gap and edges are those of the whole thin slab at its k-points, surface states and underside included, so they aren't the material's own. Where a molecule has no bound empty level, its LUMO is a state of its box. The dipole is the whole cell's, and is positive where its positive end is on top.", "in_order": [{"state": "the surface before the step", "is": "a minimum", "lengths_Å": {"F148–Hf30": 1.87}, "bonded_neighbours_Å": {"Hf30": "F148 1.87, F128 2.01, F134 2.02, F117 2.02, F139 2.04, F109 2.11", "F148": "Hf30 1.87"}, "bader_charges_e": {"Hf30": 2.91, "F148": -0.66}, "gap_eV": {"r²SCAN+rVV10": 6.05, "HSE06-D3(BJ)": 7.61}, "band_edges_from_the_vacuum_eV": {"r²SCAN+rVV10": {"highest_filled": -10.83, "lowest_empty": -4.78}, "HSE06-D3(BJ)": {"highest_filled": -11.99, "lowest_empty": -4.38}}, "dipole_e_Å": 0.0}, {"state": "the arriving gas", "is": "a molecule of SiC₄H₁₂", "lengths_Å": {"Si161–C174": 1.87}, "stiff_vibrations_per_cm": [1454, 1455, 3019, 3096, 3097], "bonded_neighbours_Å": {"Si161": "C170 1.87, C174 1.87, C162 1.87, C166 1.87", "C174": "H175 1.09, H177 1.09, H176 1.09, Si161 1.87"}, "bader_charges_e": {"Si161": 2.94, "C174": -0.72}, "homo_lumo_gap_eV": {"r²SCAN+rVV10": 7.08, "HSE06-D3(BJ)": 7.36}}, {"state": "the adsorbed complex", "is": "a minimum off the path, the lowest that was found with the gas whole, which may lie at another site", "energy_eV": -0.59, "lengths_Å": {"Si161–C174": 1.86, "H165–Hf30": 2.36, "C162–Hf30": 2.84}, "stiff_vibrations_per_cm": [1451, 1452, 3022, 3098, 3109], "bonded_neighbours_Å": {"Hf30": "F148 1.88, F128 2.04, F134 2.05, F117 2.05, F139 2.07, F109 2.09, C162 2.84", "Si161": "C170 1.86, C174 1.86, C166 1.86, C162 1.92", "C162": "H163 1.09, H164 1.09, H165 1.10, Si161 1.92, Hf30 2.84", "H165": "C162 1.10", "C174": "H175 1.09, H176 1.09, H177 1.09, Si161 1.86"}, "bader_charges_e": {"Hf30": 2.9, "Si161": 2.94, "C162": -0.72, "H165": -0.04, "C174": -0.76, "sum over the atoms from the gas": 0.11}, "gap_eV": {"r²SCAN+rVV10": 3.5, "HSE06-D3(BJ)": 4.54}, "dipole_e_Å": 0.49, "other_bonds_since_the_reactants": "Hf30–C162 formed"}, {"state": "the path's start", "is": "a minimum", "energy_eV": -0.47, "lengths_Å": {"C174–Hf30": 3.82, "Si161–F148": 4.14, "Si161–C174": 1.89, "F148–Hf30": 1.87}}, {"state": "the saddle", "is": "a saddle", "energy_eV": 0.83, "lengths_Å": {"C174–Hf30": 2.29, "Si161–F148": 2.06, "Si161–C174": 2.57, "F148–Hf30": 1.98}, "angles_deg": {"Si161–C174–Hf30": 86, "F148–Hf30–C174": 86, "C174–Si161–F148": 77, "Hf30–F148–Si161": 111}, "imaginary_wavenumber_per_cm": 189, "stiff_vibrations_per_cm": [1414, 1464, 2809, 3084, 3164], "bonded_neighbours_Å": {"Hf30": "F148 1.98, F128 2.05, F117 2.06, F109 2.06, F134 2.08, F139 2.12, H175 2.27, C174 2.29", "F148": "Hf30 1.98, Si161 2.06", "Si161": "C170 1.85, C162 1.85, C166 1.87, F148 2.06", "C174": "H177 1.09, H176 1.09, H175 1.12, Hf30 2.29"}, "bader_charges_e": {"Hf30": 2.84, "F148": -0.79, "Si161": 2.85, "C174": -0.55}, "gap_eV": {"r²SCAN+rVV10": 3.73, "HSE06-D3(BJ)": 4.74}, "dipole_e_Å": 0.94, "other_bonds_since_the_reactants": "Hf30–H175 formed"}, {"state": "the path's end", "is": "a minimum", "energy_eV": -0.37, "lengths_Å": {"C174–Hf30": 2.19, "Si161–F148": 1.73, "Si161–C174": 3.77, "F148–Hf30": 2.16}, "stiff_vibrations_per_cm": [1413, 1434, 2961, 3049, 3135], "bonded_neighbours_Å": {"Hf30": "F109 2.03, F128 2.06, F117 2.07, F134 2.07, F148 2.16, F139 2.17, C174 2.19", "F148": "Si161 1.73, Hf30 2.16", "Si161": "F148 1.73, C162 1.84, C170 1.84, C166 1.85", "C174": "H177 1.09, H176 1.10, H175 1.10, Hf30 2.19"}, "bader_charges_e": {"Hf30": 2.79, "F148": -0.86, "Si161": 3.02, "C174": -0.5}, "gap_eV": {"r²SCAN+rVV10": 3.29, "HSE06-D3(BJ)": 4.37}, "dipole_e_Å": 0.86}, {"state": "the surface after the step", "is": "a minimum", "lengths_Å": {"C174–Hf30": 2.16}, "stiff_vibrations_per_cm": [1396, 1404, 2980, 3058, 3080], "bonded_neighbours_Å": {"Hf30": "F128 2.01, F134 2.01, F117 2.04, F139 2.04, F109 2.17, C174 2.16", "C174": "H176 1.10, H175 1.10, H177 1.10, Hf30 2.16"}, "bader_charges_e": {"Hf30": 2.78, "C174": -0.58}, "gap_eV": {"r²SCAN+rVV10": 3.44, "HSE06-D3(BJ)": 4.54}, "band_edges_from_the_vacuum_eV": {"r²SCAN+rVV10": {"highest_filled": -8.0, "lowest_empty": -4.55}, "HSE06-D3(BJ)": {"highest_filled": -8.69, "lowest_empty": -4.14}}, "dipole_e_Å": 0.19}, {"state": "the leaving gas", "is": "a molecule of SiC₃H₉F", "lengths_Å": {"Si161–F148": 1.61}, "bonded_neighbours_Å": {"F148": "Si161 1.61", "Si161": "F148 1.61, C162 1.86, C170 1.86, C166 1.86"}, "bader_charges_e": {"F148": -0.88, "Si161": 3.06}, "homo_lumo_gap_eV": {"r²SCAN+rVV10": 7.3, "HSE06-D3(BJ)": 7.62}}]}, "structures": {"about": "Positions in Å of the reacting groups and the atoms that hold them, with the vacuum along +z. The minima and saddles are r²SCAN+rVV10's. The slab is periodic in its plane, so two bonded atoms may be printed a cell apart.", "the path's start": "Hf30 4.21 6.52 17.83; F109 5.40 5.98 16.20; F117 4.07 4.52 18.14; F128 5.90 7.52 18.31; F134 3.65 8.32 17.12; F139 2.76 6.07 16.47; F148 3.34 6.78 19.47; Si161 6.73 5.19 21.22; C162 5.29 4.02 21.44; H163 4.40 4.37 20.90; H164 5.52 3.02 21.08; H165 5.01 3.94 22.49; C166 8.16 4.71 22.31; H167 7.90 4.78 23.37; H168 8.49 3.69 22.12; H169 9.02 5.37 22.14; C170 6.18 6.93 21.63; H171 5.35 7.28 21.01; H172 5.84 6.97 22.67; H173 7.01 7.64 21.52; C174 7.35 5.05 19.44; H175 6.55 5.01 18.69; H176 8.03 5.87 19.19; H177 7.90 4.11 19.36", "the saddle": "Hf30 4.27 6.51 17.86; F109 5.39 6.00 16.20; F117 3.85 4.49 18.02; F128 5.79 7.87 18.07; F134 3.56 8.33 17.14; F139 2.79 6.05 16.41; F148 2.84 6.88 19.18; Si161 3.51 6.55 21.10; C162 1.77 5.94 21.31; H163 1.04 6.66 20.94; H164 1.62 5.01 20.76; H165 1.58 5.74 22.37; C166 4.50 5.55 22.34; H167 4.05 5.81 23.30; H168 4.37 4.47 22.20; H169 5.56 5.78 22.38; C170 3.89 8.35 21.28; H171 3.13 8.98 20.83; H172 3.96 8.57 22.35; H173 4.85 8.61 20.83; C174 5.47 5.74 19.65; H175 6.10 5.49 18.75; H176 6.14 6.35 20.25; H177 5.34 4.75 20.10", "the path's end": "Hf30 4.31 6.51 17.87; F109 5.38 5.99 16.23; F117 3.94 4.47 17.98; F128 5.77 7.96 17.92; F134 3.41 8.32 17.42; F139 2.75 6.05 16.43; F148 2.60 6.52 19.19; Si161 1.90 6.41 20.76; C162 0.16 5.88 20.52; H163 -0.41 6.55 19.88; H164 0.10 4.87 20.13; H165 -0.34 5.90 21.50; C166 2.87 5.14 21.68; H167 2.30 4.89 22.59; H168 2.98 4.22 21.11; H169 3.85 5.49 21.99; C170 2.10 8.14 21.38; H171 1.54 8.85 20.77; H172 1.73 8.21 22.41; H173 3.15 8.45 21.39; C174 5.47 5.96 19.65; H175 6.46 5.72 19.24; H176 5.64 6.78 20.36; H177 5.13 5.07 20.18"}, "run_times": ["search for a molecule's low forms with the learned potential OrbMol-v2, 2 runs (14 to 17 atoms): 22 to 34 s each on 8 vCPUs (AMD EPYC).", "search for the step's paths with the learned potential PET-MAD and D3(BJ) (177 atoms): 6,827 s on 16 vCPUs (AMD EPYC).", "r²SCAN+rVV10 relaxation, with the learned potential PET-MAD choosing the steps, 9 runs (160 to 177 atoms): 63 to 556 s each on 16 vCPUs (AMD EPYC, Intel Xeon).", "r²SCAN+rVV10 single point, with a search for lower electronic states, 12 runs (160 to 177 atoms): 177 to 441 s each on 16 vCPUs (AMD EPYC, Intel Xeon).", "r²SCAN+rVV10 relaxation of a molecule in the DFT code, with the learned potential PET-MAD choosing the steps, 3 runs (14 to 17 atoms): 24 to 39 s each on 8 vCPUs (AMD EPYC).", "r²SCAN+rVV10 single point of a molecule in the DFT code, with a search for lower electronic states, 5 runs (14 to 17 atoms): 28 to 65 s each on 8 vCPUs (AMD EPYC).", "r²SCAN+rVV10 search for saddles and their ends in the DFT code, with the learned potential PET-MAD choosing the steps (177 atoms): 1,794 s on 16 vCPUs (AMD EPYC).", "rev-vdW-DF2 single point of a molecule in the DFT code, with a search for lower electronic states, 4 runs (14 to 17 atoms): 20 to 41 s each on 8 vCPUs (AMD EPYC).", "RPBE single point of a molecule in the DFT code, with a search for lower electronic states, 4 runs (14 to 17 atoms): 11 to 24 s each on 8 vCPUs (AMD EPYC).", "HSE06-D3(BJ) single point of a molecule in the DFT code, with a search for lower electronic states, 3 runs (14 to 17 atoms): 30 to 47 s each on 8 vCPUs (AMD EPYC, Intel Xeon).", "ωB97M-V single point of a molecule in the DFT code, with a search for lower electronic states, 2 runs (14 to 17 atoms): 81 to 118 s each on 8 vCPUs (AMD EPYC, Intel Xeon).", "rev-vdW-DF2 single point, with a search for lower electronic states, 2 runs (160 to 163 atoms): 76 to 144 s each on 16 vCPUs (AMD EPYC, Intel Xeon).", "RPBE single point, with a search for lower electronic states, 2 runs (160 to 163 atoms): 57 to 76 s each on 16 vCPUs (AMD EPYC).", "HSE06-D3(BJ) single point, with a search for lower electronic states, 2 runs (160 to 163 atoms): 25 to 29 s each on one H200.", "ωB97M-V single point, with a search for lower electronic states, 2 runs (160 to 163 atoms): 72 to 97 s each on one H200.", "rev-vdW-DF2 single points on 4 structures in the DFT code, with a search for lower electronic states (177 atoms): 369 s on 16 vCPUs (AMD EPYC).", "RPBE single points on 4 structures in the DFT code, with a search for lower electronic states (177 atoms): 302 s on 16 vCPUs (AMD EPYC).", "HSE06-D3(BJ) single points on 4 structures in the DFT code, with a search for lower electronic states (177 atoms): 100 s on one H200.", "ωB97M-V single points on 4 structures in the DFT code, with a search for lower electronic states (177 atoms): 341 s on one H200.", "r²SCAN+rVV10 force constants by finite differences in the DFT code, 5 runs (160 to 177 atoms): 562 to 2,124 s each on 16 vCPUs (AMD EPYC).", "r²SCAN+rVV10 force constants by finite differences in the DFT code, 2 runs (14 to 17 atoms): 149 to 207 s each on 8 vCPUs (AMD EPYC).", "search for bound states with the learned potential PET-MAD and D3(BJ) (177 atoms): 646 s on 16 vCPUs (AMD EPYC).", "search for low forms with the learned potential PET-MAD and D3(BJ) (163 atoms): 2,060 s on 16 vCPUs (AMD EPYC).", "r²SCAN+rVV10 relaxation of a molecule in the DFT code, with the learned potential OrbMol-v2 choosing the steps, 2 runs (14 to 17 atoms): 19 to 21 s each on 16 vCPUs (AMD EPYC).", "HSE06-D3(BJ) single point of a molecule in the DFT code, with a search for lower electronic states (17 atoms): 10 s on one H200.", "ωB97M-V single point of a molecule in the DFT code, with a search for lower electronic states, 2 runs (14 to 17 atoms): 18 s each on one H200.", "a run of the DFT code that needed more memory (14 atoms): 55 s on 8 vCPUs (AMD EPYC)."]}